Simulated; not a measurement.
{"formula": "B0.733Ni0.267As", "space_group": "F-43m", "property": "random alloy", "of": {"alloy": "B1-xNixAs", "x": 0.267}, "method": {"name": "r²SCAN on a special quasirandom cell of 60 atoms, at 0 K and without the entropy of mixing", "program": "The DFT code, and icet 4.0 for the arrangement", "known_error": "We have no test on such alloys, and in our tests on eight alloys of two metals, the mixing energy missed the measured or fitted one by 17 meV per atom on average, and by 48 in Cu–Au."}, "notes": ["In our tests on metals, r²SCAN made strong magnets' moments 14% too large on average, and gave moments to many that have no magnetic order, which can also shift a mixing energy.", "Without a U, r²SCAN's gap in a compound with moments on an open d shell can be several times too narrow, or missing.", "The distances are means over each shared site's 4 nearest atoms."], "caution": "Some of these results are doubtful; see the notes after them.", "values": {"mixing_energy_meV_per_atom": 71.3, "interaction_parameter_eV_per_shared_site": 0.729, "formation_energy_eV_per_atom": 0.006, "net_spin_moment_μB_per_atom": 0.01, "mean_sizes_of_spin_moments_in_atomic_spheres_μB": {"Ni": 0.06}, "density_g_per_cm3": 5.62, "volume_Å3_per_atom": 14.55, "volume_above_vegards_law_percent": -1.2, "mean_nearest_neighbour_distances_Å": {"B–As": 2.08, "Ni–As": 2.26}}, "structure": {"cell": {"a": 4.886}, "sites": [[{"B": 0.733, "Ni": 0.267}, "4a", 0, 0, 0], ["As", "4c", 0.25, 0.25, 0.25]], "relaxed_in": "r²SCAN", "starting_structure": "one between the relaxed BAs and NiAs, both begun in the structure of BAs, which is a measured one from the Crystallography Open Database"}, "ground_state": {"method": "r²SCAN", "program": "dft", "energy_above_hull_meV_per_atom": 207}, "notes_on_the_results": {"notes": ["The cell has no gap in r²SCAN, so HSE06 wasn't run.", "By a learned potential, NiAs would distort in this structure and gain 198 meV per atom. Its energy and volume leave that out, while the alloy's cell was free to distort, so the mixing energy may be too low, and the departure from Vegard's law may be the distortion's.", "Among measured and predicted phases the hull is of B6As (R-3m), NiAs2 (Pnnm) and As, and lies 136 meV per atom below the end members in this structure, from which the mixing energy is taken.", "The mixing energy takes the end members on the cell's own k-points, and would be 71.3 meV per atom with them on their usual meshes. In our tests on small cells of metals, the k-points left errors of up to 4 meV per atom in the mixing energy.", "Neither end member was found to have moments, and the cell was started with parallel spins on Ni. Another cell, which was started without spin, gave a mixing energy of 71.4 meV per atom, at x = 0.267. No other start was tried, so a lower state may exist.", "The structure is the supercell's average, in BAs's symmetry, and the atoms lie up to 0.57 Å from its sites. A learned potential took the relaxation's first steps, and DFT finished it.", "The formation energy is relative to α-rhombohedral B, ferromagnetic fcc Ni and black As (not its usual form)."]}, "run_times": {"this_property": ["r²SCAN single point, 2 runs (2 atoms): 2 s (7×7×7 k-mesh, spin-polarised) and 3 s (11×11×11 k-mesh) on 4 vCPUs (AMD EPYC).", "r²SCAN relaxation (2 atoms, 7×7×7 k-mesh, 4 steps): 3 s on 4 vCPUs (Intel Xeon 6975P-C).", "r²SCAN single point with band energies, 2 runs (2 atoms, 7×7×7 k-mesh): 2 s (bands at 8 k-points) and 5 s (bands at 73 k-points) on 4 vCPUs (AMD EPYC).", "The learned potential PET-OMat, first guess at the structure, which DFT may not use (2 atoms): 12 s on 4 vCPUs (AMD EPYC).", "r²SCAN single point, 10 runs: from 4 s (2 atoms, 12×12×12 k-mesh, light settings) to 87 s (2 atoms, 3,600 k-points) on 4 vCPUs (Intel Xeon), summing to 3.3 min.", "r²SCAN single point, 2 runs (60 atoms, 120 k-points): 3.3 min and 10 min (spin-polarised) on 16 vCPUs (Intel Xeon).", "r²SCAN relaxation, 4 runs (2 atoms): from 6 s (9×9×9 k-mesh, 5 steps) to 9 s (18×18×18 k-mesh, 2 steps) on 4 vCPUs (Intel Xeon), summing to 30 s.", "r²SCAN relaxation, 2 runs (60 atoms, 60 k-points, 7 steps): 1.8 min and 12 min (spin-polarised) on 16 vCPUs.", "r²SCAN single point with band energies (2 atoms, 11×11×11 k-mesh, bands at 199 k-points): 6 s on 4 vCPUs (Intel Xeon).", "The learned potential PET-OMat, relaxations of the shaken end members, with the choice of their supercell (60 atoms): 98 s on 4 vCPUs (AMD EPYC).", "icet and the learned potential PET-OMat, search for a special quasirandom structure, and its relaxation to start DFT from (60 atoms): 33 s on 4 vCPUs (Intel Xeon).", "r²SCAN relaxation, unconverged, 3 runs (60 atoms, 60 k-points, 6 steps): from 7.5 min to 19 min (spin-polarised) on 16 vCPUs, summing to 35 min.", "Together these used 17 vCPU-hours.", "Its runs, timed or not, include those on its pure end members."]}}